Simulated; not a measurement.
{"material": "amorphous Zn₀.₇Be₀.₃O₀.₆₁N₀.₂₆ on Ge", "family": "amorphous insulators on silicon, germanium and other cubic channels", "design": {"channel": "Ge", "host": "Zn", "guest": "Be", "share": 0.3, "nitrogen": 0.3}, "what": "one periodic stack of amorphous Zn₀.₇Be₀.₃O₀.₆₁N₀.₂₆ and Ge(001), with two interfaces", "formula": "Be30Zn70Ge88N30O71", "method": "A stack is periodic, with two abrupt interfaces on Ge(001), and has no native oxide, interlayer, hydrogen or fixed charge. The insulator has just enough extra anions to take the electrons of the faces' cut bonds. The insulator was melted and quenched between the faces by the learned potential PET-MAD, with every mass set to 25 u, under restraints that keep the channel whole, its back bonds free of anions, the anions apart and the film unpolarised. Then r²SCAN relaxed it for up to about eight steps at one k-point, with the channel's inner planes held, and lined up the two sides by the potentials at their atoms. The insulator's edges are medians over 6 cells of the glass alone, which PET-MAD quenched and r²SCAN relaxed. They are from PBE0 with 1/ε∞ of exact exchange, in one snapshot of PET-MAD's zero-point and 300 K vibrations. The channel's edges are HSE06's at r²SCAN's lattice, with the valence edge raised as spin–orbit coupling raises r²SCAN's. The code is our DFT code, but for the channel's lattice and spin–orbit shift and the glass's ε∞, which are VASP's.", "check_against_measurements": {"summary": "This method failed its check, against internal photoemission from one group on 12 channels and photoemission from seven groups on silicon. Between channels, a change in the insulator's conduction edge over the channel's valence edge was 0.68 eV off (root mean square), where 0.5 was allowed and predicting no change gives 0.70. A change of insulator was 0.69 eV off for electrons, against 0.64, and 0.87 for holes, against 0.92. Without silica, both were about twice as far off as predicting no change. Against internal photoemission, the conduction edges of insulators other than silica lay 0.5 eV too low on silicon, on average, and 0.5 eV too high on germanium. Barriers for holes were 0.7 eV too high on average, and Al₂O₃'s and HfO₂'s on silicon 0.9 to 2.3 eV too high. Nine of the alloy channels weren't compared, SiGe among them. The channel's gap, which the barrier for electrons subtracts, is unchecked, as are the density, the permittivity and the bonds.", "properties": {}}, "caveats": ["The potential feels no long-range field, and it sets where the ions near the interface end up, and so the interface's dipole. Melting eight pairs again in r²SCAN moved their mean barriers by up to 0.7 eV, and the standard errors leave that out.", "A stack has a gap if r²SCAN gives it over 0.3 eV at its one k-point. The others are averaged in, and the mean is unsound if they are the majority.", "By our own rule, a cell is partly crystallised if its cations' strongest Bragg peak is over half a perfect crystal's. Glassy ones have 0.15 to 0.4 of it, and some lie between.", "The hybrid's gaps of these glasses can miss those of real films by about 2 eV either way. Silica's is 9.9 eV against a measured 8.9 (Afanas'ev and Stesmans, 2000)."], "this_stack": {"electron_barrier_ev": null, "hole_barrier_ev": null, "r2scan_gap_at_one_k_point_ev": 0.05}, "mean_of_all_stacks": {"electron_barrier_ev": null, "hole_barrier_ev": null, "percent_with_a_gap": 40.0}, "partly_crystallised": false, "strongest_bragg_peak_of_the_cations": 0.122, "mean_atom_of_the_channel_faces": {"bonds_to_insulator_anions": 1.938, "bonds_to_insulator_cations": 0.188, "bonds_along_the_face": 0.125, "share_with_under_four_bonds": 0.0}, "largest_force_left_ev_angstrom": 0.14, "quench_ps": 15.6, "structure_from_learned_potential": {"lattice_angstrom": [[11.361, 0.0, 0.0], [0.0, 11.361, 0.0], [0.0, 0.0, 35.464]], "sites_fractional": [["Ge", 0.0323, 0.0234, 0.4054], ["Ge", 0.2557, 0.2211, 0.3987], ["Ge", 0.0041, 0.4565, 0.4045], ["Ge", 0.259, 0.7769, 0.394], ["Ge", 0.4876, 0.9686, 0.3997], ["Ge", 0.7471, 0.272, 0.3913], ["Ge", 0.4918, 0.5015, 0.4066], ["Ge", 0.7253, 0.7004, 0.4094], ["Ge", 0.1339, 0.3581, 0.3594], ["Ge", 0.3923, 0.1179, 0.3584], ["Ge", 0.1202, 0.8896, 0.3574], ["Ge", 0.3704, 0.6177, 0.3612], ["Ge", 0.618, 0.3995, 0.3559], ["Ge", 0.8791, 0.1213, 0.3635], ["Ge", 0.637, 0.8585, 0.3644], ["Ge", 0.8837, 0.6136, 0.3667], ["Ge", 0.997, 0.2448, 0.3206], ["Ge", 0.2542, 0.004, 0.3191], ["Ge", 0.9971, 0.7487, 0.323], ["Ge", 0.2468, 0.4972, 0.3207], ["Ge", 0.5058, 0.2547, 0.3197], ["Ge", 0.7517, 0.9963, 0.3233], ["Ge", 0.501, 0.7455, 0.3222], ["Ge", 0.7596, 0.508, 0.3195], ["Ge", 0.125, 0.125, 0.2803], ["Ge", 0.375, 0.375, 0.2803], ["Ge", 0.125, 0.625, 0.2803], ["Ge", 0.375, 0.875, 0.2803], ["Ge", 0.625, 0.125, 0.2803], ["Ge", 0.875, 0.375, 0.2803], ["Ge", 0.625, 0.625, 0.2803], ["Ge", 0.875, 0.875, 0.2803], ["Ge", 0.0, 0.0, 0.2403], ["Ge", 0.25, 0.25, 0.2403], ["Ge", 0.0, 0.5, 0.2403], ["Ge", 0.25, 0.75, 0.2403], ["Ge", 0.5, 0.0, 0.2403], ["Ge", 0.75, 0.25, 0.2403], ["Ge", 0.5, 0.5, 0.2403], ["Ge", 0.75, 0.75, 0.2403], ["Ge", 0.125, 0.375, 0.2002], ["Ge", 0.375, 0.125, 0.2002], ["Ge", 0.125, 0.875, 0.2002], ["Ge", 0.375, 0.625, 0.2002], ["Ge", 0.625, 0.375, 0.2002], ["Ge", 0.875, 0.125, 0.2002], ["Ge", 0.625, 0.875, 0.2002], ["Ge", 0.875, 0.625, 0.2002], ["Ge", 0.0, 0.25, 0.1602], ["Ge", 0.25, 0.0, 0.1602], ["Ge", 0.0, 0.75, 0.1602], ["Ge", 0.25, 0.5, 0.1602], ["Ge", 0.5, 0.25, 0.1602], ["Ge", 0.75, 0.0, 0.1602], ["Ge", 0.5, 0.75, 0.1602], ["Ge", 0.75, 0.5, 0.1602], ["Ge", 0.125, 0.125, 0.1201], ["Ge", 0.375, 0.375, 0.1201], ["Ge", 0.125, 0.625, 0.1201], ["Ge", 0.375, 0.875, 0.1201], ["Ge", 0.625, 0.125, 0.1201], ["Ge", 0.875, 0.375, 0.1201], ["Ge", 0.625, 0.625, 0.1201], ["Ge", 0.875, 0.875, 0.1201], ["Ge", 0.9982, 0.0014, 0.0765], ["Ge", 0.2457, 0.2596, 0.0796], ["Ge", 0.9954, 0.5025, 0.0772], ["Ge", 0.2436, 0.7614, 0.08], ["Ge", 0.4985, 0.9985, 0.0795], ["Ge", 0.753, 0.2517, 0.08], ["Ge", 0.4978, 0.4974, 0.0791], ["Ge", 0.7527, 0.751, 0.08], ["Ge", 0.1313, 0.3892, 0.0357], ["Ge", 0.3765, 0.1358, 0.0427], ["Ge", 0.1228, 0.8759, 0.0335], ["Ge", 0.3694, 0.6331, 0.0432], ["Ge", 0.6299, 0.3721, 0.0396], ["Ge", 0.8714, 0.1333, 0.0366], ["Ge", 0.6349, 0.8794, 0.0403], ["Ge", 0.8756, 0.6374, 0.0357], ["Ge", 0.0098, 0.2562, 0.9962], ["Ge", 0.2393, 0.04, 0.999], ["Ge", 0.0459, 0.692, 0.9909], ["Ge", 0.2296, 0.5544, 0.9973], ["Ge", 0.5272, 0.2214, 0.0011], ["Ge", 0.7291, 0.0196, 0.9954], ["Ge", 0.5119, 0.7402, 0.0051], ["Ge", 0.7177, 0.526, 0.9985], ["O", 0.8738, 0.3631, 0.4125], ["N", 0.211, 0.9739, 0.6367], ["O", 0.9716, 0.5744, 0.9635], ["N", 0.5909, 0.0909, 0.9768], ["Zn", 0.7439, 0.3861, 0.5987], ["Be", 0.3257, 0.7117, 0.5684], ["Zn", 0.067, 0.9441, 0.7386], ["Zn", 0.039, 0.2185, 0.7247], ["Zn", 0.8488, 0.0986, 0.755], ["Zn", 0.9, 0.9962, 0.5842], ["Be", 0.4348, 0.8328, 0.8821], ["O", 0.5425, 0.2395, 0.5735], ["N", 0.2882, 0.7382, 0.7997], ["N", 0.921, 0.7023, 0.6727], ["Zn", 0.1295, 0.058, 0.5254], ["Zn", 0.1395, 0.6541, 0.7815], ["O", 0.8617, 0.4635, 0.8186], ["N", 0.1957, 0.2455, 0.7447], ["Zn", 0.5974, 0.9813, 0.5546], ["O", 0.736, 0.0556, 0.5733], ["Be", 0.6052, 0.3454, 0.5459], ["O", 0.9305, 0.0117, 0.7172], ["Be", 0.7187, 0.5105, 0.9082], ["O", 0.9751, 0.8441, 0.5905], ["O", 0.7379, 0.0668, 0.4861], ["N", 0.4219, 0.6386, 0.6952], ["O", 0.319, 0.5508, 0.8608], ["O", 0.6927, 0.2625, 0.6323], ["O", 0.9626, 0.0439, 0.5338], ["Zn", 0.9173, 0.5219, 0.7711], ["O", 0.084, 0.0286, 0.9131], ["Zn", 0.9101, 0.2913, 0.8115], ["N", 0.5274, 0.7559, 0.856], ["Zn", 0.7891, 0.1554, 0.532], ["O", 0.7443, 0.2665, 0.8309], ["N", 0.7811, 0.6003, 0.7452], ["N", 0.2968, 0.801, 0.8928], ["Be", 0.2969, 0.4848, 0.5673], ["Zn", 0.2731, 0.8665, 0.7676], ["Zn", 0.3436, 0.5776, 0.8074], ["Be", 0.7331, 0.4092, 0.8392], ["O", 0.7414, 0.192, 0.9059], ["Zn", 0.6053, 0.3274, 0.6722], ["Zn", 0.1323, 0.1211, 0.6435], ["Zn", 0.4491, 0.5167, 0.5069], ["Zn", 0.7967, 0.3107, 0.9388], ["Zn", 0.8964, 0.0101, 0.4831], ["Zn", 0.2045, 0.202, 0.7942], ["N", 0.9751, 0.9358, 0.4432], ["N", 0.3052, 0.5469, 0.9503], ["O", 0.1917, 0.2427, 0.9129], ["O", 0.8101, 0.4815, 0.4919], ["Be", 0.5144, 0.9723, 0.6438], ["Be", 0.9288, 0.0675, 0.6766], ["O", 0.7287, 0.0468, 0.7853], ["Zn", 0.7641, 0.6775, 0.6963], ["O", 0.5231, 0.0267, 0.8252], ["O", 0.3597, 0.3682, 0.5649], ["O", 0.4688, 0.3206, 0.6343], ["O", 0.7754, 0.6769, 0.455], ["Be", 0.5725, 0.9629, 0.8617], ["Zn", 0.2133, 0.721, 0.854], ["O", 0.4555, 0.3131, 0.9668], ["O", 0.5519, 0.1188, 0.7291], ["Zn", 0.7974, 0.3293, 0.4624], ["N", 0.0723, 0.5381, 0.7475], ["Zn", 0.255, 0.9902, 0.4488], ["O", 0.522, 0.2667, 0.7871], ["Zn", 0.5839, 0.9843, 0.7622], ["O", 0.4313, 0.4792, 0.778], ["Be", 0.9954, 0.4642, 0.9409], ["O", 0.5652, 0.4981, 0.9067], ["O", 0.5929, 0.4463, 0.8326], ["O", 0.0385, 0.7887, 0.758], ["O", 0.3513, 0.1474, 0.6918], ["O", 0.1154, 0.139, 0.9805], ["O", 0.5542, 0.0319, 0.4414], ["O", 0.3242, 0.2913, 0.4393], ["Zn", 0.3338, 0.71, 0.9362], ["Zn", 0.2858, 0.9533, 0.6844], ["O", 0.9473, 0.2248, 0.8614], ["Be", 0.538, 0.9604, 0.4807], ["Zn", 0.9492, 0.3082, 0.6451], ["Zn", 0.3268, 0.29, 0.6642], ["Zn", 0.8063, 0.9588, 0.8254], ["O", 0.1701, 0.7174, 0.4314], ["Zn", 0.9723, 0.8016, 0.8118], ["Zn", 0.5159, 0.3278, 0.4506], ["Zn", 0.9262, 0.5666, 0.8606], ["Be", 0.9722, 0.4749, 0.5791], ["Zn", 0.4738, 0.9831, 0.9494], ["Zn", 0.3787, 0.2061, 0.9317], ["O", 0.0576, 0.6694, 0.8354], ["Be", 0.799, 0.2585, 0.8723], ["N", 0.479, 0.0215, 0.5162], ["O", 0.5763, 0.64, 0.4146], ["O", 0.2322, 0.9503, 0.4985], ["N", 0.8081, 0.9558, 0.9567], ["N", 0.87, 0.0064, 0.6403], ["O", 0.3627, 0.843, 0.5547], ["Be", 0.482, 0.0846, 0.6925], ["O", 0.6102, 0.6136, 0.5078], ["Zn", 0.2204, 0.5046, 0.9026], ["Zn", 0.6923, 0.4702, 0.7376], ["N", 0.366, 0.8754, 0.4208], ["Zn", 0.9683, 0.9528, 0.9447], ["Zn", 0.1626, 0.4089, 0.7272], ["O", 0.0172, 0.6947, 0.5016], ["Be", 0.5165, 0.3958, 0.7996], ["Zn", 0.1292, 0.8538, 0.6121], ["O", 0.5822, 0.6072, 0.9851], ["N", 0.6696, 0.2464, 0.4367], ["Be", 0.6622, 0.1131, 0.4541], ["Be", 0.2637, 0.2312, 0.8753], ["N", 0.303, 0.0492, 0.9509], ["O", 0.7996, 0.7825, 0.8151], ["Zn", 0.2483, 0.2409, 0.566], ["Zn", 0.5143, 0.787, 0.7108], ["Zn", 0.467, 0.5085, 0.7265], ["Be", 0.1864, 0.3935, 0.6281], ["O", 0.4546, 0.6927, 0.5984], ["O", 0.1888, 0.2614, 0.6168], ["Be", 0.4728, 0.3582, 0.5902], ["Zn", 0.7418, 0.0307, 0.914], ["N", 0.2319, 0.9891, 0.7358], ["Zn", 0.0087, 0.6673, 0.7172], ["O", 0.4451, 0.8102, 0.9658], ["Zn", 0.98, 0.5357, 0.49], ["O", 0.739, 0.4652, 0.9535], ["N", 0.0838, 0.4585, 0.4512], ["O", 0.279, 0.0763, 0.5564], ["Zn", 0.4745, 0.7789, 0.8051], ["Zn", 0.3293, 0.9744, 0.5975], ["O", 0.4608, 0.9383, 0.6826], ["Be", 0.5565, 0.2148, 0.6188], ["Zn", 0.0513, 0.8017, 0.4623], ["N", 0.9629, 0.3252, 0.9528], ["Zn", 0.3918, 0.1059, 0.846], ["Be", 0.4851, 0.8172, 0.5782], ["Zn", 0.0601, 0.0785, 0.8544], ["Zn", 0.4694, 0.1821, 0.527], ["O", 0.1396, 0.2488, 0.5176], ["Be", 0.1598, 0.128, 0.936], ["Zn", 0.2285, 0.934, 0.9136], ["O", 0.5217, 0.3501, 0.506], ["Be", 0.2662, 0.1333, 0.7264], ["O", 0.5539, 0.1019, 0.6479], ["Zn", 0.2181, 0.5659, 0.4527], ["O", 0.0526, 0.4752, 0.8999], ["Zn", 0.8907, 0.8479, 0.6502], ["O", 0.7057, 0.9451, 0.869], ["Zn", 0.2953, 0.5567, 0.6784], ["Zn", 0.4704, 0.4829, 0.9519], ["Zn", 0.7285, 0.0889, 0.6309], ["O", 0.5853, 0.452, 0.5782], ["O", 0.6387, 0.7453, 0.6707], ["Be", 0.1364, 0.6065, 0.5924], ["N", 0.1588, 0.1156, 0.424], ["O", 0.9156, 0.2514, 0.7601], ["N", 0.5762, 0.3703, 0.7209], ["O", 0.5603, 0.8273, 0.4783], ["N", 0.2181, 0.1437, 0.8416], ["Zn", 0.998, 0.744, 0.5504], ["O", 0.0031, 0.6056, 0.5843], ["O", 0.6022, 0.7927, 0.5528], ["Zn", 0.5271, 0.3551, 0.8769], ["Zn", 0.7036, 0.7511, 0.8639], ["Zn", 0.9235, 0.5801, 0.6384], ["N", 0.7933, 0.6348, 0.8918], ["Be", 0.8448, 0.383, 0.5232], ["O", 0.9026, 0.2641, 0.4993], ["O", 0.743, 0.324, 0.5455], ["Zn", 0.7073, 0.7303, 0.7735], ["Be", 0.5452, 0.2462, 0.7453], ["Zn", 0.0324, 0.2981, 0.9009], ["O", 0.1918, 0.4856, 0.5957], ["O", 0.2053, 0.7179, 0.5915], ["N", 0.0046, 0.1876, 0.673], ["Be", 0.5963, 0.7531, 0.5117], ["O", 0.9755, 0.4187, 0.5397], ["O", 0.3812, 0.5863, 0.4599], ["O", 0.9758, 0.9701, 0.8234], ["Zn", 0.5032, 0.6729, 0.6481], ["N", 0.2128, 0.4206, 0.6724], ["Be", 0.7259, 0.5887, 0.4848], ["Zn", 0.5735, 0.6153, 0.5664], ["O", 0.0204, 0.7879, 0.9502], ["O", 0.4825, 0.9559, 0.8947], ["Zn", 0.1756, 0.3072, 0.4677], ["Zn", 0.4507, 0.739, 0.4503], ["Be", 0.0153, 0.2998, 0.5204], ["Zn", 0.6275, 0.1622, 0.8138], ["O", 0.3408, 0.5894, 0.5438], ["O", 0.4999, 0.9314, 0.6037], ["N", 0.8986, 0.431, 0.616], ["Zn", 0.8959, 0.6958, 0.9269], ["N", 0.4067, 0.2447, 0.8795], ["O", 0.7727, 0.4017, 0.8838], ["Be", 0.3444, 0.9602, 0.5274], ["Zn", 0.4972, 0.5939, 0.8674], ["N", 0.5644, 0.817, 0.7612]]}, "structure_after_r2scan": {"lattice_angstrom": [[11.361, 0.0, 0.0], [0.0, 11.361, 0.0], [0.0, 0.0, 35.464]], "sites_fractional": [["Ge", 0.0292, 0.0264, 0.4095], ["Ge", 0.2553, 0.2231, 0.3986], ["Ge", 0.9977, 0.4525, 0.4062], ["Ge", 0.2561, 0.7773, 0.3953], ["Ge", 0.4836, 0.9691, 0.3993], ["Ge", 0.7408, 0.2734, 0.3921], ["Ge", 0.4766, 0.5135, 0.4164], ["Ge", 0.7207, 0.7014, 0.4113], ["Ge", 0.1306, 0.3597, 0.3602], ["Ge", 0.3896, 0.1178, 0.3582], ["Ge", 0.1159, 0.8914, 0.3589], ["Ge", 0.3712, 0.6149, 0.3618], ["Ge", 0.6126, 0.3987, 0.3559], ["Ge", 0.8772, 0.1224, 0.3642], ["Ge", 0.6344, 0.8583, 0.3649], ["Ge", 0.8797, 0.6131, 0.3682], ["Ge", 0.9963, 0.2447, 0.321], ["Ge", 0.2514, 0.0024, 0.3196], ["Ge", 0.9954, 0.7485, 0.3236], ["Ge", 0.2457, 0.4971, 0.3209], ["Ge", 0.5044, 0.2542, 0.3196], ["Ge", 0.7507, 0.9956, 0.3235], ["Ge", 0.4997, 0.7448, 0.3227], ["Ge", 0.7565, 0.5063, 0.3204], ["Ge", 0.125, 0.125, 0.2803], ["Ge", 0.375, 0.375, 0.2803], ["Ge", 0.125, 0.625, 0.2803], ["Ge", 0.375, 0.875, 0.2803], ["Ge", 0.625, 0.125, 0.2803], ["Ge", 0.875, 0.375, 0.2803], ["Ge", 0.625, 0.625, 0.2803], ["Ge", 0.875, 0.875, 0.2803], ["Ge", 0.0, 0.0, 0.2403], ["Ge", 0.25, 0.25, 0.2403], ["Ge", 0.0, 0.5, 0.2403], ["Ge", 0.25, 0.75, 0.2403], ["Ge", 0.5, 0.0, 0.2403], ["Ge", 0.75, 0.25, 0.2403], ["Ge", 0.5, 0.5, 0.2403], ["Ge", 0.75, 0.75, 0.2403], ["Ge", 0.125, 0.375, 0.2002], ["Ge", 0.375, 0.125, 0.2002], ["Ge", 0.125, 0.875, 0.2002], ["Ge", 0.375, 0.625, 0.2002], ["Ge", 0.625, 0.375, 0.2002], ["Ge", 0.875, 0.125, 0.2002], ["Ge", 0.625, 0.875, 0.2002], ["Ge", 0.875, 0.625, 0.2002], ["Ge", 0.0, 0.25, 0.1602], ["Ge", 0.25, 0.0, 0.1602], ["Ge", 0.0, 0.75, 0.1602], ["Ge", 0.25, 0.5, 0.1602], ["Ge", 0.5, 0.25, 0.1602], ["Ge", 0.75, 0.0, 0.1602], ["Ge", 0.5, 0.75, 0.1602], ["Ge", 0.75, 0.5, 0.1602], ["Ge", 0.125, 0.125, 0.1201], ["Ge", 0.375, 0.375, 0.1201], ["Ge", 0.125, 0.625, 0.1201], ["Ge", 0.375, 0.875, 0.1201], ["Ge", 0.625, 0.125, 0.1201], ["Ge", 0.875, 0.375, 0.1201], ["Ge", 0.625, 0.625, 0.1201], ["Ge", 0.875, 0.875, 0.1201], ["Ge", 0.9986, 0.9995, 0.0769], ["Ge", 0.2447, 0.2587, 0.0802], ["Ge", 0.9951, 0.5018, 0.0779], ["Ge", 0.2445, 0.7593, 0.0805], ["Ge", 0.4985, 0.9979, 0.0801], ["Ge", 0.7534, 0.2499, 0.0807], ["Ge", 0.4988, 0.4958, 0.0799], ["Ge", 0.7531, 0.7503, 0.0805], ["Ge", 0.1288, 0.3861, 0.0362], ["Ge", 0.3752, 0.1345, 0.0436], ["Ge", 0.1235, 0.8743, 0.0342], ["Ge", 0.3698, 0.629, 0.0443], ["Ge", 0.6285, 0.3699, 0.0405], ["Ge", 0.8718, 0.131, 0.0374], ["Ge", 0.6335, 0.8781, 0.0409], ["Ge", 0.8752, 0.6354, 0.0363], ["Ge", 0.0094, 0.2518, 0.997], ["Ge", 0.2395, 0.0376, 0.9994], ["Ge", 0.0433, 0.6868, 0.9917], ["Ge", 0.2298, 0.5504, 0.9986], ["Ge", 0.5248, 0.2191, 0.002], ["Ge", 0.7286, 0.0182, 0.9965], ["Ge", 0.5106, 0.7364, 0.0064], ["Ge", 0.7162, 0.5229, 0.9995], ["O", 0.8645, 0.3633, 0.4137], ["N", 0.1916, 0.9599, 0.6385], ["O", 0.9727, 0.5693, 0.9642], ["N", 0.5888, 0.0874, 0.9793], ["Zn", 0.7313, 0.3769, 0.599], ["Be", 0.3048, 0.7, 0.5665], ["Zn", 0.0525, 0.9406, 0.7385], ["Zn", 0.0311, 0.215, 0.7247], ["Zn", 0.837, 0.0957, 0.7534], ["Zn", 0.8796, 0.9872, 0.5846], ["Be", 0.4331, 0.8255, 0.8827], ["O", 0.5264, 0.2318, 0.5727], ["N", 0.2799, 0.7362, 0.8012], ["N", 0.9097, 0.6953, 0.6718], ["Zn", 0.1056, 0.0467, 0.5255], ["Zn", 0.1327, 0.649, 0.781], ["O", 0.8534, 0.4583, 0.8192], ["N", 0.1871, 0.2449, 0.7449], ["Zn", 0.5707, 0.9798, 0.5558], ["O", 0.7137, 0.0467, 0.5734], ["Be", 0.592, 0.3383, 0.5461], ["O", 0.9101, 0.9959, 0.7173], ["Be", 0.7138, 0.5061, 0.909], ["O", 0.9575, 0.8356, 0.5899], ["O", 0.7195, 0.0612, 0.487], ["N", 0.3998, 0.6367, 0.6963], ["O", 0.317, 0.5427, 0.8618], ["O", 0.6742, 0.2548, 0.6318], ["O", 0.9397, 0.037, 0.5346], ["Zn", 0.9065, 0.5161, 0.771], ["O", 0.0829, 0.025, 0.9141], ["Zn", 0.9015, 0.2855, 0.8117], ["N", 0.5221, 0.7477, 0.8557], ["Zn", 0.7718, 0.1486, 0.5333], ["O", 0.737, 0.2601, 0.8326], ["N", 0.7706, 0.5934, 0.7446], ["N", 0.2938, 0.7957, 0.8937], ["Be", 0.2744, 0.4713, 0.5643], ["Zn", 0.2588, 0.8637, 0.7688], ["Zn", 0.3331, 0.5733, 0.8083], ["Be", 0.7281, 0.4034, 0.8402], ["O", 0.7412, 0.1862, 0.9077], ["Zn", 0.5878, 0.324, 0.6712], ["Zn", 0.115, 0.1099, 0.6436], ["Zn", 0.4407, 0.5078, 0.5085], ["Zn", 0.796, 0.308, 0.9392], ["Zn", 0.8771, 0.0043, 0.4833], ["Zn", 0.1944, 0.2039, 0.7945], ["N", 0.9767, 0.9366, 0.447], ["N", 0.3026, 0.5421, 0.9516], ["O", 0.1884, 0.2388, 0.9143], ["O", 0.8011, 0.4783, 0.4937], ["Be", 0.4943, 0.9655, 0.6432], ["Be", 0.9117, 0.0558, 0.6774], ["O", 0.7172, 0.0422, 0.7842], ["Zn", 0.7521, 0.6689, 0.6948], ["O", 0.5161, 0.0244, 0.8271], ["O", 0.341, 0.356, 0.5632], ["O", 0.4513, 0.3145, 0.6331], ["O", 0.7695, 0.6722, 0.4566], ["Be", 0.5676, 0.9636, 0.8631], ["Zn", 0.2062, 0.7198, 0.8547], ["O", 0.453, 0.3083, 0.9674], ["O", 0.538, 0.1151, 0.7284], ["Zn", 0.7833, 0.3291, 0.4635], ["N", 0.0617, 0.5342, 0.7478], ["Zn", 0.2565, 0.9945, 0.4503], ["O", 0.5142, 0.2636, 0.7873], ["Zn", 0.5752, 0.98, 0.7596], ["O", 0.4279, 0.48, 0.7793], ["Be", 0.9963, 0.4582, 0.9419], ["O", 0.5628, 0.4927, 0.9075], ["O", 0.5883, 0.4414, 0.8334], ["O", 0.0315, 0.7828, 0.7582], ["O", 0.3366, 0.1414, 0.6917], ["O", 0.1138, 0.1331, 0.9817], ["O", 0.544, 0.0306, 0.4418], ["O", 0.3226, 0.2912, 0.4395], ["Zn", 0.3311, 0.7057, 0.9371], ["Zn", 0.2699, 0.9472, 0.6859], ["O", 0.9412, 0.2197, 0.8618], ["Be", 0.5274, 0.9602, 0.4817], ["Zn", 0.9343, 0.2968, 0.6465], ["Zn", 0.3103, 0.2829, 0.6637], ["Zn", 0.7965, 0.9545, 0.8238], ["O", 0.1764, 0.7192, 0.4346], ["Zn", 0.9647, 0.7962, 0.8111], ["Zn", 0.5048, 0.3184, 0.4501], ["Zn", 0.9193, 0.5634, 0.8599], ["Be", 0.9612, 0.4625, 0.5795], ["Zn", 0.4743, 0.9775, 0.9506], ["Zn", 0.3792, 0.1981, 0.932], ["O", 0.0506, 0.6665, 0.8363], ["Be", 0.7962, 0.2508, 0.873], ["N", 0.4534, 0.0174, 0.5154], ["O", 0.5689, 0.6487, 0.4159], ["O", 0.2063, 0.9317, 0.4966], ["N", 0.8074, 0.9548, 0.9577], ["N", 0.8514, 0.9985, 0.6405], ["O", 0.3439, 0.8306, 0.5531], ["Be", 0.4665, 0.0793, 0.6919], ["O", 0.5978, 0.608, 0.5073], ["Zn", 0.2189, 0.4997, 0.9033], ["Zn", 0.679, 0.4649, 0.7359], ["N", 0.3621, 0.8785, 0.4207], ["Zn", 0.9678, 0.9497, 0.9454], ["Zn", 0.1506, 0.4057, 0.7261], ["O", 0.0233, 0.6893, 0.5019], ["Be", 0.5107, 0.393, 0.8], ["Zn", 0.1081, 0.8402, 0.614], ["O", 0.5822, 0.6051, 0.9869], ["N", 0.6607, 0.2433, 0.4362], ["Be", 0.651, 0.1111, 0.4541], ["Be", 0.2593, 0.2276, 0.8767], ["N", 0.3043, 0.0444, 0.9519], ["O", 0.7904, 0.7776, 0.8142], ["Zn", 0.2332, 0.2239, 0.5655], ["Zn", 0.5003, 0.7808, 0.7102], ["Zn", 0.4519, 0.5044, 0.7264], ["Be", 0.1695, 0.3827, 0.6261], ["O", 0.4302, 0.6812, 0.5977], ["O", 0.1727, 0.2492, 0.616], ["Be", 0.4542, 0.3494, 0.589], ["Zn", 0.7408, 0.0235, 0.9136], ["N", 0.2177, 0.9872, 0.7375], ["Zn", 0.9956, 0.6622, 0.717], ["O", 0.4424, 0.8053, 0.9674], ["Zn", 0.9725, 0.5324, 0.4911], ["O", 0.7371, 0.462, 0.9547], ["N", 0.0777, 0.4506, 0.4526], ["O", 0.2521, 0.0561, 0.5561], ["Zn", 0.4664, 0.7754, 0.8051], ["Zn", 0.3049, 0.9587, 0.5981], ["O", 0.4464, 0.9321, 0.6829], ["Be", 0.5394, 0.2081, 0.6182], ["Zn", 0.0787, 0.8186, 0.4709], ["N", 0.9625, 0.32, 0.9537], ["Zn", 0.3833, 0.1092, 0.8424], ["Be", 0.4634, 0.8066, 0.578], ["Zn", 0.054, 0.0751, 0.853], ["Zn", 0.452, 0.1804, 0.5253], ["O", 0.1241, 0.2333, 0.5163], ["Be", 0.1538, 0.1256, 0.9366], ["Zn", 0.2302, 0.9328, 0.9137], ["O", 0.5107, 0.3433, 0.5057], ["Be", 0.2541, 0.1294, 0.7269], ["O", 0.5349, 0.0947, 0.6468], ["Zn", 0.2077, 0.5634, 0.4539], ["O", 0.0518, 0.4691, 0.9011], ["Zn", 0.8744, 0.8392, 0.6491], ["O", 0.7012, 0.9412, 0.8688], ["Zn", 0.2764, 0.5503, 0.6786], ["Zn", 0.4669, 0.4773, 0.9518], ["Zn", 0.7099, 0.0811, 0.6311], ["O", 0.5672, 0.4452, 0.5773], ["O", 0.6199, 0.7276, 0.67], ["Be", 0.1155, 0.5954, 0.5914], ["N", 0.1577, 0.1226, 0.4265], ["O", 0.906, 0.2458, 0.7604], ["N", 0.5602, 0.3663, 0.7203], ["O", 0.5532, 0.827, 0.4803], ["N", 0.2107, 0.1453, 0.842], ["Zn", 0.992, 0.7359, 0.5505], ["O", 0.9824, 0.5958, 0.584], ["O", 0.5837, 0.7811, 0.5544], ["Zn", 0.5227, 0.3496, 0.8771], ["Zn", 0.6985, 0.7468, 0.8628], ["Zn", 0.9073, 0.5699, 0.6384], ["N", 0.7884, 0.6316, 0.8927], ["Be", 0.8341, 0.3752, 0.5241], ["O", 0.8874, 0.2564, 0.4991], ["O", 0.7297, 0.3176, 0.5458], ["Zn", 0.6979, 0.7238, 0.7723], ["Be", 0.5325, 0.2422, 0.745], ["Zn", 0.0295, 0.2932, 0.9004], ["O", 0.1694, 0.4729, 0.5929], ["O", 0.1835, 0.7074, 0.5891], ["N", 0.989, 0.1754, 0.6744], ["Be", 0.5836, 0.7468, 0.5129], ["O", 0.965, 0.4066, 0.5401], ["O", 0.3805, 0.5819, 0.4567], ["O", 0.9668, 0.9642, 0.8242], ["Zn", 0.4784, 0.6642, 0.6479], ["N", 0.1948, 0.4141, 0.6705], ["Be", 0.7166, 0.5841, 0.4859], ["Zn", 0.5593, 0.6089, 0.568], ["O", 0.0168, 0.7842, 0.9516], ["O", 0.4841, 0.945, 0.897], ["Zn", 0.1593, 0.2865, 0.4658], ["Zn", 0.444, 0.7465, 0.4503], ["Be", 0.0018, 0.2887, 0.5199], ["Zn", 0.621, 0.1581, 0.8133], ["O", 0.3186, 0.5769, 0.5405], ["O", 0.4763, 0.9212, 0.6035], ["N", 0.8866, 0.4189, 0.6166], ["Zn", 0.8964, 0.6896, 0.9269], ["N", 0.4025, 0.2393, 0.8802], ["O", 0.7698, 0.3973, 0.885], ["Be", 0.3222, 0.9501, 0.5279], ["Zn", 0.4959, 0.5844, 0.8661], ["N", 0.5547, 0.8129, 0.7608]]}, "definitions": "The barrier for holes is the channel's valence edge less the insulator's, and that for electrons is the insulator's conduction edge less the channel's. By our own rule, the glass's valence edge passes over one filled level for every 20 anions, which in oxides usually puts it 0.2 to 0.7 eV under the highest, and with nitrogen can put it further. Its conduction edge passes over up to as many empty levels that are spread over fewer than ten atoms.", "notes_on_the_results": {"why_null": "Most of this design's stacks have no gap, so charge can cross their interfaces and pin the line-up. The mean barriers are left null, as are those of each stack with no gap."}, "run_times": ["r²SCAN and HSE06 on the channel's crystal in our DFT code (8 atoms): 44 s on 16 vCPUs (Intel Xeon).", "melt, quench and vibrations of the glass with PET-MAD, 6 runs (155 atoms): 3,499 to 4,395 s each on 4 vCPUs (AMD EPYC, Intel Xeon).", "r²SCAN relaxation of the glass in our DFT code, 6 runs (155 atoms): 260 to 1,601 s each on 16 vCPUs (AMD EPYC, Intel Xeon).", "levels of the glass in our DFT code, once with HSE06 and twice with dielectric-dependent PBE0, 6 runs (155 atoms): 581 to 1,586 s each on 16 vCPUs (AMD EPYC, Intel Xeon).", "melt and quench of the insulator on the channel with PET-MAD, 10 runs (289 atoms): 755 to 1,729 s each on 16 vCPUs (AMD EPYC, Intel Xeon).", "r²SCAN relaxation of the stack in our DFT code, 10 runs (289 atoms): 362 to 996 s each on 16 vCPUs (AMD EPYC, Intel Xeon)."]}